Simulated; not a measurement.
{"formula": "YVSbO6", "space_group": "Cc", "property": "effective masses", "method": {"name": "r²SCAN+U without spin–orbit coupling or phonons, as the bare bands' conductivity masses, averaged over each edge's carriers at 300 K", "program": "The DFT code and BoltzTraP2 26.3.1"}, "notes": ["A carrier's mass is the harmonic mean over directions.", "The distance to the next band is the least at one k-point, among the states within 0.1 eV of the edge.", "A density-of-states mass is that of one band with both spins which would hold as many carriers.", "The moments are held in their order, which a real crystal may have lost at 300 K. Another order, even of nearly the same energy, can halve or double a heavy mass.", "Values are capped at 50 mₑ. A heavier mass is only rough, and the interpolation's noise can make it far too light.", "These masses can depend strongly on the U, and with the same U two codes differed by a quarter in one of our tests. Real carriers in such a crystal may hop as small polarons, which are left out.", "Coordinates of k are in the reciprocal axes of the conventional cell.", "The remaining notes are on the crystal's structure and ground state.", "r²SCAN+U can choose the wrong magnetic order, or give one to a crystal that really has none.", "A U can give moments to a compound with one d electron that really has none, as it does the metal SrVO₃, and VO₂, whose ions really pair.", "With a U, an order of the d orbitals can distort a crystal far more than it really does."], "caution": "Some of these results are doubtful; see the notes after them.", "structure": {"cell": {"a": 5.175, "b": 8.843, "c": 9.722, "beta": 90.5}, "sites": [["Y", "4a", 0, 0.0026, 0], ["V", "4a", 0.0013, 0.3305, 0.2498], ["Sb", "4a", 0.4924, 0.1678, 0.2502], ["O", "4a", 0.1281, 0.4928, 0.3582], ["O", "4a", 0.1721, 0.1825, 0.3616], ["O", "4a", 0.1729, 0.1799, 0.8613], ["O", "4a", 0.3052, 0.322, 0.1392], ["O", "4a", 0.3187, 0.3134, 0.6423], ["O", "4a", 0.3525, 0.0019, 0.1381]], "relaxed_in": "r²SCAN+U (U = 1 eV on V)", "starting_structure": "a calculated one from the Alexandria database"}, "values": {"electron_mass_mₑ": 4.5, "electron_masses_by_direction_mₑ": {"along b": 2.2, "along a": 5.1, "along c": "over 50"}, "electron_density_of_states_mass_mₑ": 4.3, "effective_density_of_conduction_states_at_300_K_per_cm3": 2.3e+20, "conduction_bottom_at": "Γ", "distance_to_the_next_conduction_band_of_its_spin_eV": 0.0, "distance_to_the_conduction_bottom_of_the_other_spin_eV": 0.66, "hole_mass_mₑ": 15, "hole_masses_by_direction_mₑ": {"at 8° from a": 8.7, "along b": 16, "at 8° from the normal to the ab plane": 36}, "hole_density_of_states_mass_mₑ": 9.1, "effective_density_of_valence_states_at_300_K_per_cm3": 6.9e+20, "valence_top_at": "near k = (0.55, 0, 0.25)", "distance_to_the_next_valence_band_of_its_spin_eV": 0.0, "distance_to_the_valence_top_of_the_other_spin_eV": 1.41}, "ground_state": {"method": "r²SCAN+U", "program": "dft", "energy_above_hull_meV_per_atom": 66, "magnetic_order": "ferromagnetic", "kind_of_order_is_decided_in_this_method": false}, "notes_on_the_results": {"notes": ["Electrons, whose edge lies at Γ: 2.20 mₑ along b, 5.14 along a and 69 along c, with a harmonic mean of 4.52. Their density-of-states mass, that of one band with both spins which would hold as many carriers as all their valleys do, is 4.32 mₑ. At the edge's own wavevector, the next band of its spin lies 0.02 eV higher. Among the states within 0.1 eV of the edge, that vertical distance falls to zero. The other spin's edge lies about 0.66 eV higher.", "The gap of these bands, 1.24 eV, is well under HSE06's, 2.85, but HSE06 can overstate the gaps of such compounds, so either may be the nearer.", "The remaining notes are on the crystal's structure and ground state.", "The crystal's relaxation began in space group P-31c with 18 atoms in the primitive cell, and didn't keep that symmetry.", "The magnetic order is undecided, since the lowest states are too close to rank with confidence."], "on_the_method": {"known_error": "We have no test on magnets or on bands as narrow as its electrons' and holes', whose masses depend strongly on the functional and the U, and whose real carriers often hop as small polarons."}}, "run_times": {"this_property": ["r²SCAN+U single point with band energies, 6 runs (18 atoms, 196 k-points, spin-polarised): from 25 s (bands at 1 k-point) to 88 s (bands at 320 k-points) on 16 vCPUs (AMD EPYC), summing to 5.5 min.", "BoltzTraP2, band interpolation and Boltzmann transport (18 atoms, 6 bands, 587 irreducible k-points): 9 s on 4 vCPUs (AMD EPYC).", "Together these used 89 vCPU-minutes."]}}